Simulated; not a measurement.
{"formula": "Cs2AlPu3O12", "space_group": "C2/m", "property": "Bader charges", "method": {"name": "r²SCAN+U (U = 1 eV on Pu), with Bader's analysis of the density", "program": "our DFT code", "known_error": "In our tests on over 100 crystals, our DFT code's and VASP's mean charges of an element differed by 0.01 e in the median, and by about 0.3 e at most, in perchlorates, where our DFT code's match a calculation with all the electrons."}, "notes": ["Sites are numbered by element in the order of the structure's list, and are given only where an element's atoms differ by 0.05 e or more.", "A Bader charge is not an oxidation state: in a salt it's usually smaller, and in an alloy it also counts how the atoms share the space.", "Our own script averages the atoms' charges, and gives any maximum of the density on a bond between two like atoms of a non-metal or metalloid to those atoms.", "The values leave out spin–orbit coupling.", "The remaining notes are on the crystal's structure and ground state.", "With spin–orbit coupling a gap in r²SCAN+U is usually too narrow, so it needn't be nearer the real one than the gap without.", "r²SCAN+U can choose the wrong magnetic order, or give one to a crystal that really has none.", "With a U, an order of the f orbitals can distort a crystal far more than it really does."], "caution": "The crystal's structure or ground state is in some doubt; see the notes after the results.", "values": {"mean_charges_e": {"Cs": 0.91, "Al": 2.6, "Pu": 2.76, "O": -1.06}, "charges_of_unlike_sites_e": {"Pu1": 2.8, "Pu2": 2.73, "O1": -1.11, "O2": -1.05, "O3": -1.06, "O4": -1.03}, "mean_basin_volumes_Å3": {"Cs": 37.5, "Al": 3.2, "Pu": 13.6, "O": 15.1}}, "structure": {"cell": {"a": 12.177, "b": 7.807, "c": 7.294, "beta": 119.88}, "sites": [["Cs", "4i", 0.3692, 0, 0.6183], ["Al", "2a", 0, 0, 0], ["Pu", "2c", 0, 0, 0.5], ["Pu", "4e", 0.25, 0.25, 0], ["O", "4i", 0.053, 0, 0.2884], ["O", "4i", 0.3252, 0, 0.0635], ["O", "8j", 0.1224, 0.1761, 0.0566], ["O", "8j", 0.1295, 0.1833, 0.664]], "relaxed_in": "r²SCAN+U (U = 1 eV on Pu)", "starting_structure": "a calculated one from the Alexandria database"}, "ground_state": {"method": "r²SCAN+U", "program": "our DFT code", "energy_above_hull_meV_per_atom": 83, "magnetic_order": "antiferromagnetic"}, "notes_on_the_results": {"notes": ["The remaining notes are on the crystal's structure and ground state.", "The crystal's relaxation began in space group R-3m with 18 atoms in the primitive cell, and didn't keep that symmetry.", "The ground state's moments on plutonium are the spins alone, without the orbital moments that spin–orbit coupling brings. The real moments on plutonium, and their order, may be quite different, or they may vanish.", "The ground state's band edges weren't searched for again with spin–orbit coupling, so its gap with that may be too wide."]}, "run_times": {"this_property": ["Our DFT code, r²SCAN+U single point with Bader charges (36 atoms, 72 k-points, spin-polarised): 1.9 min on 16 vCPUs (Intel Xeon)."]}}